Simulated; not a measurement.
{"formula": "K4VF6", "space_group": "R-3c", "property": "orbital make-up of the electronic states", "method": {"name": "r²SCAN+U (U = 1 eV on V), with Löwdin's projections of the states", "program": "our DFT code", "known_error": "In our tests on eleven compounds of Cr to Ni, VASP's U, which acts on other orbitals than our DFT code's, gave the d states 1 to 9 points more of the valence edge, in one made the lowest empty state another band's, and moved the d states' centre up by up to 0.4 eV and the anion's p down by up to 0.6 in the five where those were compared, while another choice of orbitals often changes a share by 10 to 60% of itself."}, "notes": ["Our DFT code projects the states on free atoms' orbitals, made orthogonal by Löwdin's method, and our own script averages over energy, so counts and shares are approximate.", "A shell's centre is the mean energy of the middle 80% of its filled states, over all its element's atoms, and its marks are the means around their 10% and 90% points. Its count includes its share of the bonds, so a formally empty shell has one too.", "What a shell has below the lowest energy that is counted, as in the 2s bands of N, O and F, is left out, so its count can be short.", "Energies are from the valence-band top, and states are counted down to −12 eV, or −17 for K 3p. A shell may have gaps between its marks, so its centre is a mean and needn't be a level. Weight in a distant band can pull a mark far out, and the centre too.", "The U lowers the filled states of the shell that it acts on and raises the empty ones, so these figures depend on its size.", "The shares of the highest filled and the lowest empty state are means over any states that are degenerate with them. Those within 0.3 eV can differ, since a flatter band nearby can outweigh that state.", "The remaining notes are on the crystal's structure and ground state.", "In our tests on five chlorides and bromides, the gap in r²SCAN with a U was up to 1.5 eV too narrow. We have tested no fluoride, whose gap may be several eV too narrow.", "r²SCAN+U can choose the wrong magnetic order, or give one to a crystal that really has none."], "caution": "Some of these results are doubtful; see the notes after them.", "structure": {"cell": {"a": 10.059, "c": 12.583}, "sites": [["K", "6a", 0, 0, 0.25], ["K", "18e", 0.3649, 0, 0.25], ["V", "6b", 0, 0, 0], ["F", "36f", 0.0243, 0.1804, 0.4032]], "relaxed_in": "r²SCAN+U (U = 1 eV on V)", "starting_structure": "a calculated one from the Alexandria database"}, "values": {"filled_shells": {"K 3p": {"electrons_per_atom": 6.0, "centre_eV": -14.41, "lower_mark_eV": -14.6, "upper_mark_eV": -14.3}, "V 3d": {"electrons_per_atom": 3.4, "centre_eV": -0.81, "lower_mark_eV": -6.0, "upper_mark_eV": 0.0}, "F 2p": {"electrons_per_atom": 5.7, "centre_eV": -5.55, "lower_mark_eV": -6.2, "upper_mark_eV": -5.0}}, "shares_within_0.3_eV_of_the_valence_band_top_percent": {"V 3d": 90, "F 2p": 9, "the rest": 1}, "shares_within_0.3_eV_of_the_conduction_band_bottom_percent": {"F 2p": 1, "the rest": 98}, "shares_of_the_highest_filled_state_percent": {"V 3d": 90, "F 2p": 9, "the rest": 1}, "shares_of_the_lowest_empty_state_percent": {"the rest": 100}}, "ground_state": {"method": "r²SCAN+U", "program": "our DFT code", "energy_above_hull_meV_per_atom": 6, "magnetic_order": "antiferromagnetic", "kind_of_order_is_decided_in_this_method": false}, "notes_on_the_results": {"notes": ["The highest energy at which K 3p holds most of the states is −14.18 eV, and the next band begins 7.40 eV above that.", "The rest of the states lies in shells that aren't named, such as most elements' outer s, or in no orbital, as between the atoms. At the conduction-band bottom it is so large that the named shells are a poor description. Most metals' empty p shells aren't projected on, so their neighbours' counts and shares take in part of that weight.", "The remaining notes are on the crystal's structure and ground state.", "The magnetic order is undecided, since the lowest states are too close to rank with confidence.", "The gap depends on the order: in r²SCAN+U and on the same k-points, another state, with a net moment of 3.0 μB per formula unit, has a gap that is 0.07 eV narrower."]}, "run_times": {"this_property": ["Our DFT code, r²SCAN+U single point with density of states (22 atoms, 4×4×4 k-mesh, 8×8×8 k-mesh for the density of states, spin-polarised): 2.0 min on 16 vCPUs (Intel Xeon)."]}}